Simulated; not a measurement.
{"formula": "LiTlTcF6", "space_group": "P-31c", "property": "effective masses", "method": {"name": "r²SCAN without spin–orbit coupling or phonons, as the bare bands' conductivity masses, averaged over each edge's carriers at 300 K", "program": "The DFT code and BoltzTraP2 26.3.1"}, "notes": ["A carrier's mass is the harmonic mean over directions.", "The distance to the next band is the least at one k-point, among the states within 0.1 eV of the edge.", "Spin–orbit coupling on its heavy atoms can change the masses markedly.", "The moments are held in their order, which a real crystal may have lost at 300 K. Another order, even of nearly the same energy, can halve or double a heavy mass.", "Values are capped at 50 mₑ. A heavier mass is only rough, and the interpolation's noise can make it far too light.", "Coordinates of k are in the reciprocal axes of the conventional cell.", "The remaining notes are on the crystal's structure and ground state.", "r²SCAN can choose the wrong magnetic order, or give one to a crystal that really has none."], "caution": "Some of these results are doubtful; see the notes after them.", "values": {"electron_mass_mₑ": "over 50", "electron_masses_by_direction_mₑ": {"in the ab plane": "over 50", "along c": "over 50"}, "electron_density_of_states_mass_mₑ": 43, "effective_density_of_conduction_states_at_300_K_per_cm3": 7.1e+21, "conduction_bottom_at": "M", "distance_to_the_next_conduction_band_of_its_spin_eV": 0.02, "hole_mass_mₑ": 35, "hole_masses_by_direction_mₑ": {"in the ab plane": 26, "along c": "over 50"}, "hole_density_of_states_mass_mₑ": 20, "effective_density_of_valence_states_at_300_K_per_cm3": 2.3e+21, "valence_top_at": "near k = (0.66, −0.33, 0.09)", "distance_to_the_next_valence_band_of_its_spin_eV": 0.01}, "structure": {"cell": {"a": 5.264, "c": 12.287}, "sites": [["Li", "2c", "1/3", "2/3", 0.25], ["Tl", "2b", 0, 0, 0], ["Tc", "2d", "2/3", "1/3", 0.25], ["F", "12i", 0.014, 0.3747, 0.6616]], "relaxed_in": "r²SCAN", "starting_structure": "a calculated one from the Alexandria database"}, "ground_state": {"method": "r²SCAN", "program": "dft", "energy_above_hull_meV_per_atom": 27, "magnetic_order": "antiferromagnetic", "kind_of_order_is_decided_in_this_method": false}, "notes_on_the_results": {"notes": ["The conduction band comes within 0.02 eV of its bottom at a point near k = (0.66, −0.33, 0.09) too.", "Electrons, whose edge lies at M: 210 mₑ in the ab plane and 4300 along c, with a harmonic mean of 310. Their band comes within 0.02 eV of that edge at a point near k = (0.66, −0.33, 0.09), where the gap counts as direct. Their density-of-states mass, with all bands and valleys, is 43.0 mₑ. At the edge's own wavevector, the next band of its spin lies 0.03 eV higher. Among the states within 0.1 eV of the edge, that vertical distance falls to about 0.02 eV.", "Holes, whose edge lies at a point near k = (0.66, −0.33, 0.09): 26.1 mₑ in the ab plane and 130 along c, with a harmonic mean of 35.5. Their density-of-states mass, with all bands and valleys, is 20.1 mₑ. At the edge's own wavevector, the next band of its spin lies 0.13 eV lower. Among the states within 0.1 eV of the edge, that vertical distance falls to about 0.01 eV.", "The remaining notes are on the crystal's structure and ground state.", "The magnetic order is undecided, since the lowest states are too close to rank with confidence.", "The gap depends on the order: in r²SCAN and on the same k-points, another state, with a net moment of 3.0 μB per formula unit, has a gap that is 0.16 eV narrower.", "Without a U, the gap in r²SCAN of a compound with moments on an open d shell can be several times too narrow."], "on_the_method": {"known_error": "We have no test on magnets or on bands as narrow as its electrons' and holes', whose masses depend strongly on the functional, and whose real carriers often hop as small polarons."}}, "run_times": {"this_property": ["r²SCAN single point with band energies, 5 runs (18 atoms, 147 k-points, spin-polarised): from 10 s (bands at 35 k-points) to 2.0 min (bands at 320 k-points) on 16 vCPUs, summing to 3.6 min.", "BoltzTraP2, band interpolation and Boltzmann transport (18 atoms, 12 bands, 35 irreducible k-points): 10 s on 4 vCPUs (AMD EPYC).", "Together these used 59 vCPU-minutes."]}}